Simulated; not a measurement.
{"formula": "Ni2PdS4", "space_group": "Fd-3m", "property": "electric field gradients and quadrupole couplings", "method": {"name": "r²SCAN", "program": "our DFT code", "known_error": "In our tests on 74 crystals, none a known magnet or with a U, 83 quadrupole couplings lay typically 10% from the measured ones, but small ones can be far off, and in four salts with nearly degenerate d orbitals Fe's Mössbauer splittings were mostly 1.6 to 3 times too large."}, "notes": ["The gradients are for atoms at rest. Vzz is the tensor's principal value of largest size. A coupling is the size of eQVzz/h, for the isotope's tabulated quadrupole moment Q (Stone, IAEA, INDC(NDS)-0833, 2021).", "The gradient at Ni is less sure than the known error says. In our repeats of gradients over 0.3 × 10²¹ V/m² that passed our other checks, our DFT code's and VASP's sizes differed by over a quarter at 17 of 48 sites of Ni and 12 of 44 of Ir, against 4% of all others.", "The gradients are those of the magnetic state, whose order, uneven filling of the orbitals or slight distortion can give a site a gradient or an asymmetry that the structure's symmetry forbids. Where it makes a site's atoms differ, the largest is given. An NQR line leaves out the hyperfine field of that order, which would split it."], "caution": "Some of these results are doubtful; see the notes after them.", "values": {"sites": {"Ni": {"Vzz_1e21_V_per_m2": -1.36, "asymmetry": 0.0, "isotope": "61Ni", "quadrupole_coupling_size_MHz": 5.31, "highest_NQR_line_MHz": 2.66}, "Pd": {"Vzz_1e21_V_per_m2": 0.0}, "S": {"Vzz_1e21_V_per_m2": 1.62, "asymmetry": 0.0, "Vzz_axis": "along ⟨111⟩ (towards a neighbouring Pd)", "isotope": "33S", "quadrupole_coupling_size_MHz": 2.72, "highest_NQR_line_MHz": 1.36}}}, "structure": {"origin_choice": 2, "cell": {"a": 9.632}, "sites": [["Ni", "16c", 0, 0, 0], ["Pd", "8b", 0.375, 0.375, 0.375], ["S", "32e", 0.2359, 0.2359, 0.2359]], "relaxed_in": "r²SCAN", "starting_structure": "a calculated one from the Alexandria database"}, "ground_state": {"method": "r²SCAN", "program": "our DFT code", "energy_above_hull_meV_per_atom": 49, "magnetic_order": "ferromagnetic", "kind_of_order_is_decided_in_this_method": false}, "notes_on_the_results": {"notes": ["Among the atoms of S, Vzz lies along 4 different directions.", "By Löwdin's projections, S's p orbital along the axis of Vzz holds 1.48 electrons, and the two across it 1.51 each on average. These counts move charge from anions to cations, so they compare only between sites with like neighbours, and to about 0.03 electron. In our tests an imbalance of under 0.2 electron followed the gradient poorly.", "At Ni, a coarser mesh of k-points may change the gradient by up to a quarter, or by 0.04 × 10²¹ V/m² where it is small.", "The remaining notes are on the crystal's structure and ground state.", "The magnetic order is undecided, since the lowest states are too close to rank with confidence. DFT often gives a metal weak moments that the real one lacks, so this one's may not be real."]}, "run_times": {"this_property": ["Our DFT code, r²SCAN single point with electric field gradients (14 atoms, 1,024 k-points, spin-polarised): 34 s on 16 vCPUs (AMD EPYC).", "Our DFT code, r²SCAN single point with electric field gradients (14 atoms, 432 k-points, spin-polarised): 38 s on 4 vCPUs (AMD EPYC).", "Our DFT code, r²SCAN single point (14 atoms, 432 k-points, spin-polarised): 52 s on 4 vCPUs (AMD EPYC).", "Together these used 15 vCPU-minutes."]}}